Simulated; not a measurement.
{"material": "amorphous La₁O₁.₂₉N₀.₁₄ on 4H-SiC", "family": "amorphous insulators on GaN and silicon carbide", "design": {"channel": "4H-SiC", "host": "La", "guest": "La", "share": 0.1, "nitrogen": 0.1}, "what": "band alignment of amorphous La₁O₁.₂₉N₀.₁₄ on 4H-SiC(0001)", "method": "The line-up is the mean of 10 stacks in r²SCAN, and the insulator's edges are the median of 6 vibrating cells in dielectric-dependent PBE0. All were quenched with the learned potential PET-MAD. The channel's edges are HSE06's, with spin–orbit coupling. The code is our DFT code, but for the channel's lattice and spin–orbit shift and the permittivity, which are VASP's. The interfaces are abrupt, with no interlayer. A stack has a gap if r²SCAN gives it over 0.3 eV at its one k-point. The others are averaged in, and the barriers are unsound if they are the majority. The optical permittivity is from r²SCAN in VASP.", "check_against_measurements": {"summary": "Barriers for holes were compared with 18 photoemission values from three groups, mostly of simple oxides on GaN. A change of insulator within one group's values was 0.63 eV off, against 1.03 eV for predicting no change, but among the metal oxides alone it was hardly better than predicting no change. Barriers for electrons failed the same check (1.6 eV off, no better than no change), and oxynitrides, the interface's own dipole and the other properties are unchecked.", "properties": {"barrier for holes": {"bar": "missed, with an error in a change of 0.63 eV, where 0.5 was allowed and predicting no change gives 1.03", "least_change_taken_as_resolved": "0.65 eV"}}, "failed": {"barrier for electrons": "an error in a change of 1.63 eV, against a bar of 0.50 and 1.60 for predicting no change"}}, "known_limit": "Against 12 measured cases on GaN and SiC, ten of this method's conduction edges were within about 0.8 eV, as often high as low. MgO's was about 3 eV too low, and that of an oxide of Al and Ti 1.5 eV too high. So a change in the barrier for electrons between insulators was no better than predicting none.", "caveats": ["By our own rule, a cell is partly crystallised if its cations' strongest Bragg peak is over half a perfect crystal's. Glassy ones have 0.15 to 0.4 of it, and some lie between.", "The hybrid's gaps of these glasses can miss those of real films by about 2 eV either way. Silica's is 9.9 eV against a measured 8.9 (Afanas'ev and Stesmans, 2000), and MgO's barriers on GaN are 2.3 eV for holes and 0.1 for electrons, against a measured 1.2 and 2.8 (Supardan and colleagues, 2019)."], "percent_of_stacks_with_a_gap": 100.0, "channel_gap_ev": 3.137, "values": {"electron_barrier_ev": 0.221, "hole_barrier_ev": 0.559, "insulator_gap_ev": 3.917, "density_g_cm3": 6.147, "optical_permittivity": 4.568}, "standard_errors_of_sampling": {"electron_barrier_ev": 0.181, "hole_barrier_ev": 0.131, "insulator_gap_ev": 0.119, "density_g_cm3": 0.125, "optical_permittivity": 0.082}, "partly_crystallised_but_counted_with_the_rest": {"stacks": "4 of 10", "cells_of_the_glass": "3 of 6"}, "definitions": "The barrier for holes is the channel's valence edge less the insulator's, and that for electrons is the insulator's conduction edge less the channel's. By our own rule, the glass's valence edge passes over one filled level for every 20 anions, which in oxides usually puts it 0.2 to 0.7 eV under the highest, and with nitrogen can put it further. Its conduction edge passes over up to as many empty levels that are spread over fewer than ten atoms.", "run_times": ["r²SCAN and HSE06 on the channel's crystal in our DFT code (8 atoms): 8 s on 16 vCPUs (Intel Xeon).", "melt, quench and vibrations of the glass with PET-MAD, 6 runs (90 atoms): 1,530 to 3,086 s each on 4 vCPUs (AMD EPYC).", "r²SCAN relaxation of the glass in our DFT code, 6 runs (90 atoms): 169 to 448 s each on 16 vCPUs (AMD EPYC, Intel Xeon).", "levels of the glass in our DFT code, once with HSE06 and twice with dielectric-dependent PBE0, 6 runs (90 atoms): 265 to 980 s each on 16 vCPUs (AMD EPYC, Intel Xeon).", "melt and quench of the insulator on the channel with PET-MAD, 10 runs (262 atoms): 1,226 to 5,669 s each on 16 vCPUs (AMD EPYC, Intel Xeon).", "r²SCAN relaxation of the stack in our DFT code, 10 runs (358 atoms): 245 to 482 s each on 16 vCPUs (AMD EPYC, Intel Xeon)."]}